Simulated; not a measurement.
{"material": "LuH2", "space_group": "Fm-3m (225)", "method": "Plane-wave PAW DFT in our DFT code, on a perfect, fully ordered crystal, which may really be disordered, or stable only at another pressure or temperature. The main method, r²SCAN, relaxed it at 0 K within its space group, and searched its primitive cell for a lower electronic or magnetic state. Its Fermi surface is in r²SCAN, PBEsol, LAK (the meta-GGA of Lebeda, Aschebrock and Kümmel), HSE06 and r²SCAN with spin–orbit coupling, all from that structure and any moments, with no further search. Spin–orbit coupling is left out unless it's named. The interpolated bands were cut into sheets at a row of energies, for a thermal mean at 295 K, and Chambers's formula was summed over the electrons' semiclassical orbits on them, without magnetic breakdown. Except in any section on phonons, the scattering isn't calculated. Every state is assumed to have either the same mean free path λ or the same relaxation time, whose size then cancels from the weak-field Hall coefficient.", "definitions": "The Hall tensor R is that of E = (R B) × J, and is negative for electrons. Its mean is a third of its trace. The Hall density is 1/|eR|, from that mean, and counts the carriers only for a single round pocket. ρλ is the resistivity times an equal path, and its mean is that of the mean conductivity. The Hall mobility is the size of the mean R over the mean resistivity, so in an anisotropic metal it mixes directions. It's left out where the anisotropy is extreme, or puts it above the mobility for every choice of axes. The ballistic conductance is per area of the named plane. x lies along a, y in the plane of a and b, and z at right angles to both.", "tests": "Our tests, as shares of a Hall tensor's largest component (or of 0.5e-10 m³/C, if that is more), for assumed scattering: in the main method, finer meshes and sheets moved about 4,000 metals' tensors at 0 K by a median 0.3%, about one in 100 by over 10%, and the worst by 56%. Our own sum over the triangles stands in for the orbits where the usual sheets failed, where ρλ differs over tenfold between directions, or where the tensors at 0 and 295 K lie very far apart. In PBEsol, VASP with BoltzTraP2 repeated 131 cells of up to 8 atoms within a median 2.5% for equal paths and 5% for equal times, though a tenth were over about 20% off, and the worst 73%. The finer settings moved the mean transverse magnetoresistance at 100 T nm by a median 0.3% of itself and up to 20%, where it's over 0.001%. HSE06's k-mesh is twice as coarse as the others', and neither it nor the phonons' meshes were tested.", "lab_check": "Our Hall coefficients missed their lab check, which was fixed beforehand for equal paths. In 15 nonmagnetic compounds at room temperature, two of them silicides and none an aluminide, the main method's differed from the measured ones by a median 59%, with one sign wrong, and 5 of 14 elements' signs were wrong too. For equal times the compounds' differed by 57%, with no sign wrong. With the phonons' own scattering they differed by 39%, with no sign wrong, in the 14 that gave a value. Most of the measurements are of films or were read off figures, and three doubtful ones were left out. Other studies of three of our worst misses, which we looked for only afterwards, differ from those used by up to tenfold and lie nearer to ours, so these figures may overstate our errors up to twofold.", "series": ["Crystals in Fm-3m with 2 H and 1 X in the primitive cell: Hall coefficients"], "with_the_phonons'_scattering": {"method": "The linearised Boltzmann equation was solved at 295 K, at each functional's own 0 K lattice and without spin–orbit coupling, with harmonic phonons and their couplings from density-functional perturbation theory. It leaves out thermal expansion, anharmonicity, defects and all other scattering. The mean free path is ρλ over the resistivity, averaged over three axes.", "by_method": {"r²SCAN": {"Hall_coefficient_1e-10_m3_C": 0.115, "resistivity_uohm_cm": 13.6, "mean_free_path_nm": 10.2, "Hall_mobility_cm2_V_s": 0.85, "cell_lengths_A": [4.992, 4.992, 4.992]}, "PBEsol": {"Hall_coefficient_1e-10_m3_C": 0.12, "resistivity_uohm_cm": 11.4, "mean_free_path_nm": 12.0, "Hall_mobility_cm2_V_s": 1.0, "cell_lengths_A": [4.958, 4.958, 4.958]}, "RPBE": {"Hall_coefficient_1e-10_m3_C": 0.11, "resistivity_uohm_cm": 13.3, "mean_free_path_nm": 10.8, "Hall_mobility_cm2_V_s": 0.83, "cell_lengths_A": [5.066, 5.066, 5.066]}}, "the_resistivity's_lab_check": "This method missed its lab check. At room temperature the main method differed from the measured phonon-limited resistivities of 10 compounds by a factor of 1.6 on average (7 too low). Studies of one compound can differ by 70%. It differed from 16 less certain values, most of which include defects' resistance, by a factor of 1.9 on average (15 too low)."}, "Hall_coefficient_at_295_K_for_assumed_scattering_1e-10_m3_C": {"r²SCAN": {"equal_mean_free_paths": 0.137, "equal_relaxation_times": 0.021}, "PBEsol": {"equal_mean_free_paths": 0.137, "equal_relaxation_times": 0.016}, "LAK": {"equal_mean_free_paths": 0.138, "equal_relaxation_times": 0.028}, "HSE06": {"equal_mean_free_paths": 0.13, "equal_relaxation_times": 0.006}, "r²SCAN with spin–orbit coupling": {"equal_mean_free_paths": 0.139, "equal_relaxation_times": 0.024}}, "its_mean_for_equal_paths": {"sign": "All 5 methods with a value have it positive, though they share that assumption.", "range_across_methods_1e-10_m3_C": 0.009, "as_percent_of_their_mean_size": 6.6}, "from_that_mean": {"r²SCAN": {"sign": "as of holes", "Hall_density_1e22_per_cm3": 45.5, "Hall_density_per_atom": 4.71, "Hall_mobility_for_each_nm_of_path_cm2_V_s": 0.0987}, "PBEsol": {"sign": "as of holes", "Hall_density_1e22_per_cm3": 45.4, "Hall_density_per_atom": 4.71, "Hall_mobility_for_each_nm_of_path_cm2_V_s": 0.0988}, "LAK": {"sign": "as of holes", "Hall_density_1e22_per_cm3": 45.1, "Hall_density_per_atom": 4.68, "Hall_mobility_for_each_nm_of_path_cm2_V_s": 0.0995}, "HSE06": {"sign": "as of holes", "Hall_density_1e22_per_cm3": 48.0, "Hall_density_per_atom": 4.97, "Hall_mobility_for_each_nm_of_path_cm2_V_s": 0.0936}, "r²SCAN with spin–orbit coupling": {"sign": "as of holes", "Hall_density_1e22_per_cm3": 45.0, "Hall_density_per_atom": 4.67, "Hall_mobility_for_each_nm_of_path_cm2_V_s": 0.0996}}, "by_band_in_r²SCAN_for_equal_paths": {"about": "The bands near the Fermi level, upwards in energy, but for those with next to no part. Two that a screw axis sticks together on a face of the zone count as one.", "bands": [{"percent_of_the_conductivity": 100.0, "part_of_the_mean_Hall_coefficient_1e-10_m3_C": 0.137}]}, "magnetoresistance": {"about": "The rise of the resistivity in a field, in % and to no finer than 0.001, for equal paths. It depends only on the field times the path. A mean is over fields and currents along x, y and z. These values have no lab check.", "transverse_mean": {"r²SCAN": {"100 T nm": 0.055, "1000 T nm": 4.8}, "PBEsol": {"100 T nm": 0.056, "1000 T nm": 4.8}, "LAK": {"100 T nm": 0.055, "1000 T nm": 4.8}, "HSE06": {"100 T nm": 0.056, "1000 T nm": 4.8}, "r²SCAN with spin–orbit coupling": {"100 T nm": 0.055, "1000 T nm": 4.8}}, "longitudinal_mean": {"r²SCAN": {"100 T nm": 0.057, "1000 T nm": 4.7}, "PBEsol": {"100 T nm": 0.06, "1000 T nm": 5.0}, "LAK": {"100 T nm": 0.058, "1000 T nm": 4.8}, "HSE06": {"100 T nm": 0.056, "1000 T nm": 4.7}, "r²SCAN with spin–orbit coupling": {"100 T nm": 0.058, "1000 T nm": 4.8}}}, "Fermi_surface": {"r²SCAN": {"rho_lambda_1e-16_ohm_m2": 13.9, "mean_speed_1e5_m_s": 7.88, "ballistic_conductance_1e15_S_m2": {"(001)": 0.495, "(110)": 0.534, "(111)": 0.567}}, "PBEsol": {"rho_lambda_1e-16_ohm_m2": 13.9, "mean_speed_1e5_m_s": 7.34, "ballistic_conductance_1e15_S_m2": {"(001)": 0.494, "(110)": 0.534, "(111)": 0.568}}, "LAK": {"rho_lambda_1e-16_ohm_m2": 13.9, "mean_speed_1e5_m_s": 8.17, "ballistic_conductance_1e15_S_m2": {"(001)": 0.496, "(110)": 0.534, "(111)": 0.567}}, "HSE06": {"rho_lambda_1e-16_ohm_m2": 13.9, "mean_speed_1e5_m_s": 8.99, "ballistic_conductance_1e15_S_m2": {"(001)": 0.496, "(110)": 0.535, "(111)": 0.567}}, "r²SCAN with spin–orbit coupling": {"rho_lambda_1e-16_ohm_m2": 13.9, "mean_speed_1e5_m_s": 7.86, "ballistic_conductance_1e15_S_m2": {"(001)": 0.495, "(110)": 0.534, "(111)": 0.567}}}, "at_0_K": {"Hall_coefficient_1e-10_m3_C": {"r²SCAN": {"equal_mean_free_paths": 0.137, "equal_relaxation_times": 0.02}}, "largest_change_of_a_component_with_finer_meshes_and_sheets_in_r²SCAN": {"equal_mean_free_paths": {"1e-10_m3_C": 0.0, "percent_of_the_largest_component": 0.2}, "equal_relaxation_times": {"1e-10_m3_C": 0.0, "percent_of_the_largest_component": 1.8}}}, "copper_calculated_likewise": {"Hall_coefficient_at_295_K_1e-10_m3_C": {"with_the_phonons'_scattering": {"r²SCAN": -0.399, "PBEsol": -0.389, "RPBE": -0.477}, "equal_mean_free_paths": {"r²SCAN": -0.357, "PBEsol": -0.358, "LAK": -0.35, "HSE06": -0.375}, "equal_relaxation_times": {"r²SCAN": -0.452, "PBEsol": -0.453, "LAK": -0.444, "HSE06": -0.472}}, "transverse_magnetoresistance_at_100_T_nm_percent": {"r²SCAN": 0.027, "PBEsol": 0.027, "LAK": 0.027, "HSE06": 0.028}}, "structure_in_r²SCAN": {"conventional_cell": {"lengths_A": [4.9924, 4.9924, 4.9924], "angles_deg": [90.0, 90.0, 90.0]}, "primitive_vectors_A": [[0.0, 2.4962, 2.4962], [2.4962, 0.0, 2.4962], [2.4962, 2.4962, 0.0]], "fractional_sites": [["Lu", 0.0, 0.0, 0.0], ["H", 0.25, 0.25, 0.25], ["H", 0.75, 0.75, 0.75]]}, "run_times": ["r²SCAN relaxation of the crystal, with a search for lower electronic states, in our DFT code (3 atoms): 38 s on 32 vCPUs (AMD EPYC).", "r²SCAN Fermi sheets at 295 K, with their orbits in a magnetic field, in our DFT code (3 atoms): 24 s on 16 vCPUs (Intel Xeon).", "r²SCAN Fermi sheets at 0 K, with their orbits in a magnetic field, in our DFT code, 2 runs (3 atoms): 14 to 26 s each on 16 vCPUs (Intel Xeon).", "PBEsol Fermi sheets at 295 K, with their orbits in a magnetic field, in our DFT code (3 atoms): 9 s on 16 vCPUs (AMD EPYC).", "LAK Fermi sheets at 295 K, with their orbits in a magnetic field, in our DFT code (3 atoms): 34 s on 16 vCPUs (Intel Xeon).", "HSE06 Fermi sheets at 295 K, with their orbits in a magnetic field, in our DFT code (3 atoms): 23 s on 16 vCPUs (AMD EPYC).", "r²SCAN with spin–orbit coupling Fermi sheets at 295 K, with their orbits in a magnetic field, in our DFT code (3 atoms): 43 s on 16 vCPUs (AMD EPYC).", "r²SCAN phonons and their Hall coefficient, in our DFT code (3 atoms): 860 s on 32 vCPUs (AMD EPYC 9755).", "PBEsol relaxation of the crystal, with a search for lower electronic states, in our DFT code (3 atoms): 18 s on 32 vCPUs (Intel Xeon).", "PBEsol phonons and their Hall coefficient, in our DFT code (3 atoms): 557 s on 32 vCPUs (Intel Xeon).", "RPBE relaxation of the crystal, with a search for lower electronic states, in our DFT code (3 atoms): 31 s on 32 vCPUs (Intel Xeon).", "RPBE phonons and their Hall coefficient, in our DFT code (3 atoms): 510 s on 32 vCPUs (Intel Xeon)."]}